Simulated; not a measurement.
{"formula": "Cd0.75Rh0.25Se", "space_group": "P6_3mc", "property": "random alloy", "of": {"alloy": "Cd1-xRhxSe", "x": 0.25}, "method": {"name": "r²SCAN+rVV10 on a special quasirandom cell of 64 atoms, at 0 K and without the entropy of mixing", "program": "The DFT code, and icet 4.0 for the arrangement", "known_error": "We have no test on such alloys, and in our tests on eight alloys of two metals, the mixing energy missed the measured or fitted one by 17 meV per atom on average, and by 48 in Cu–Au."}, "notes": ["Cd and Rh differ by an odd number of valence electrons. The cell has no spin and no defect to compensate that, where a real alloy may trap or compensate its carriers.", "The distances are means over each shared site's 4 nearest atoms in the structure that is given, and leave out any bond that the cell has formed since.", "The formation energy is relative to hcp Cd, fcc Rh and trigonal Se."], "caution": "Some of these results are doubtful; see the notes after them.", "structure": {"cell": {"a": 4.152, "c": 6.902}, "sites": [[{"Cd": 0.75, "Rh": 0.25}, "2b", "1/3", "2/3", 0], ["Se", "2b", "1/3", "2/3", 0.3704]], "relaxed_in": "r²SCAN+rVV10", "starting_structure": "one between the relaxed CdSe and RhSe, both begun in the structure of CdSe, which is a measured one from the Crystallography Open Database"}, "values": {"mixing_energy_meV_per_atom": 122.3, "interaction_parameter_eV_per_shared_site": 1.305, "formation_energy_eV_per_atom": -0.46, "density_g_per_cm3": 6.11, "volume_Å3_per_atom": 25.69, "volume_above_vegards_law_percent": -1.3, "mean_lengths_of_the_given_structures_bonds_Å": {"Cd–Se": 2.65, "Rh–Se": 2.43}}, "ground_state": {"method": "r²SCAN+rVV10", "program": "dft", "energy_above_hull_meV_per_atom": 194}, "notes_on_the_results": {"notes": ["The cell didn't keep the structure that is given, since its atoms lie 0.40 Å (rms) from their sites, so its values are those of a distorted form.", "One of its two starts of the spins gave no result, and may have been far lower, so its energies are only upper limits.", "The cell has no gap in r²SCAN+rVV10, so HSE06 wasn't run.", "RhSe keeps this space group, but differs much from CdSe in its atoms' places or its cell's shape, and the mixing energy and Vegard's law are taken from that form.", "By a learned potential, RhSe would distort in this structure and gain 93 meV per atom. Its energy and volume leave that out, while the alloy's cell was free to distort, so the mixing energy may be too low, and the departure from Vegard's law may be the distortion's.", "Among measured and predicted phases the hull is of CdSe (P6_3mc), Rh2Se3 (Pbcn) and Rh, and lies 72 meV per atom below those end members.", "The mixing energy takes the end members on the cell's own k-points, and would be 122.3 meV per atom with them on their usual meshes. In our tests on small cells of metals, the k-points left errors of up to 4 meV per atom in the mixing energy.", "Neither end member was found to have moments, and the cell was calculated without spin. Another cell, which was started with parallel spins on Rh, gave no result.", "The structure is the supercell's average, in CdSe's symmetry, and the atoms lie up to 0.89 Å from its sites. A learned potential took the relaxation's first steps, and DFT finished it."]}, "run_times": {"this_property": ["r²SCAN+rVV10 single point, 2 runs (4 atoms): 6 s (486 k-points) and 10 s (108 k-points, spin-polarised) on 4 vCPUs (AMD EPYC).", "r²SCAN+rVV10 relaxation (4 atoms, 108 k-points, 5 steps): 6 s on 4 vCPUs (AMD EPYC 9R45).", "r²SCAN+rVV10 single point with band energies, 2 runs (4 atoms, 108 k-points): 7 s (bands at 3 k-points) and 12 s (bands at 64 k-points) on 4 vCPUs (Intel Xeon).", "The learned potential PET-MAD, first guess at the structure, which DFT may not use (4 atoms): 10 s on 4 vCPUs (AMD EPYC).", "r²SCAN+rVV10 single point, 13 runs: from 5 s (4 atoms, 500 k-points, light settings) to 45 s (4 atoms, 1,024 k-points) on 4 vCPUs (Intel Xeon), summing to 3.6 min.", "r²SCAN+rVV10 single point (64 atoms, 4×4×4 k-mesh): 8.7 min on 16 vCPUs (Intel Xeon).", "r²SCAN+rVV10 relaxation, 4 runs (4 atoms): from 13 s (256 k-points, 3 steps) to 49 s (196 k-points, spin-polarised, 13 steps) on 4 vCPUs (Intel Xeon), summing to 2.4 min.", "r²SCAN+rVV10 relaxation, 2 runs: 17 s (4 atoms, 3,267 k-points, 8 steps) and 5.0 min (64 atoms, 3×3×3 k-mesh, 7 steps) on 16 vCPUs (Intel Xeon).", "r²SCAN+rVV10 single point with band energies (4 atoms, 720 k-points, bands at 224 k-points): 22 s on 4 vCPUs (Intel Xeon).", "The learned potential PET-OMat, relaxations of the shaken end members, with the choice of their supercell (64 atoms): 86 s on 4 vCPUs (AMD EPYC).", "icet and the learned potential PET-OMat, search for a special quasirandom structure, and its relaxation to start DFT from (64 atoms): 52 s on 4 vCPUs (AMD EPYC).", "r²SCAN+rVV10 relaxation, unconverged, 2 runs (64 atoms, 3×3×3 k-mesh): 4.0 min (6 steps) and 13 min (7 steps) on 16 vCPUs.", "r²SCAN+rVV10 relaxation, with its SCF unconverged, 2 runs (64 atoms, 3×3×3 k-mesh, spin-polarised): 3.1 to 8.5 h each on 16 vCPUs.", "r²SCAN+rVV10 relaxation, out of memory (64 atoms, 3×3×3 k-mesh, spin-polarised): 9 s on 32 vCPUs (Intel Xeon).", "Together these used 194 vCPU-hours.", "Its runs, timed or not, include those on its pure end members."]}}